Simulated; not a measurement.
{"formula": "NbWMo", "space_group": "C2/m", "property": "plasma frequency and Fermi velocity", "method": {"name": "r²SCAN", "program": "The DFT code and BoltzTraP2 26.3.1", "known_error": "In our tests on 28 metals, its plasma frequencies missed the measured ones by 13% in the median and were mostly too high, most of all in the magnets Fe and FeSn, at 1.7 and 2.6 times the measured."}, "notes": ["BoltzTraP2 interpolated the bands from 4202 irreducible k-points. The sums over the Fermi surface are at 300 K, without spin–orbit coupling. The plasma frequency is Drude's, unscreened. All electrons are taken to have one mean free path λ, which isn't calculated. Correlations that make electrons heavier are left out."], "caution": "The crystal's structure or ground state is in some doubt; see the notes after the results.", "values": {"plasma_frequency_eV": 7.12, "rms_fermi_velocity_1e5_m_per_s": 8.33, "resistivity_times_mean_free_path_1e-16_ohm_m2": 8.44, "lowest_plasma_frequency_eV": 7.03, "highest_plasma_frequency_eV": 7.26, "resistivity_times_mean_free_path_along_best_axis_1e-16_ohm_m2": 8.29, "resistivity_times_mean_free_path_along_worst_axis_1e-16_ohm_m2": 8.6}, "structure": {"cell": {"a": 9.599, "b": 4.521, "c": 5.559, "beta": 125.28}, "sites": [["Nb", "4i", 0.1683, 0, 0.0822], ["W", "4i", 0.1643, 0, 0.5772], ["Mo", "4i", 0.4968, 0, 0.7463]], "relaxed_in": "r²SCAN", "starting_structure": "a calculated one from the Alexandria database"}, "ground_state": {"method": "r²SCAN", "program": "dft", "energy_above_hull_meV_per_atom": 37, "magnetic_order": "none"}, "notes_on_the_results": {"notes": ["The plasma frequency is 7.26 eV at 10° from the normal to the ab plane, 7.07 along b and 7.03 at 10° from a, with a root mean square of 7.12. On their own k-mesh, these sums have 0.46 states per eV and atom at the Fermi level.", "The resistivity times λ is 8.29 × 10⁻¹⁶ Ω m² at 14° from the normal to the ab plane, 8.44 at 14° from a and 8.60 along b, with a harmonic mean of 8.44.", "The remaining notes are on the crystal's structure and ground state.", "Another structure of this formula, one from Alexandria in space group I4mm, lies 23 meV per atom below the crystal."]}, "run_times": {"this_property": ["r²SCAN single point with band energies (6 atoms, 480 k-points, bands at 198 k-points): 19 s on 4 vCPUs (Intel Xeon).", "r²SCAN single point with band energies, 8 runs (6 atoms, 480 k-points): from 5 s (bands at 320 k-points) to 17 s (bands at 1,400 k-points) on 16 vCPUs, summing to 86 s.", "BoltzTraP2, band interpolation and Boltzmann transport, 3 runs (6 atoms, 6 bands): from 12 s (198 irreducible k-points) to 24 s (1,482 irreducible k-points) on 4 vCPUs (Intel Xeon), summing to 50 s.", "BoltzTraP2, band interpolation and Boltzmann transport (6 atoms, 6 bands, 4,202 irreducible k-points): 38 s on 32 vCPUs (AMD EPYC).", "Together these used 48 vCPU-minutes."]}}